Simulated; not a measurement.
{"step": "CHCHCHC* → CCHCHC* + H*", "face": "NbSi₂(10-12)", "about": "Part of a network of reactions for the thermal atomic layer deposition of NbSi2 on itself. The slab was cut from the crystal at rev-vdW-DF2's lattice (a = 4.810, c = 6.607 Å), and is 7.6 Å thick, with its lowest 52% of atoms held and Si outermost. In rev-vdW-DF2 it had the lowest surface energy, by only 1 to 3%, of 24 endings of 6 low-index faces that aren't polar, each in its smallest cell, at chemical potentials midway between those of the film's equilibria with its two neighbouring solids. In rev-vdW-DF2's tests of this slab with Cl, CO and an adatom, a finer k-mesh than the energies' moved an energy of adsorption by up to 0.006 eV (0.5%), a wider cell (where the site was the same) by 0.01 eV (1.0%), and more held layers by 0.03 eV (2.5%), where the percentages are of those energies' mean size.", "method": "Plane-wave PAW DFT in our DFT code. rev-vdW-DF2 made the structures and vibrations, from starts that learned potentials proposed, and r²SCAN+rVV10, optB88-vdW and RPBE are single points on those structures. optB88-vdW is close kin to rev-vdW-DF2, so their agreement shows little, and RPBE has no dispersion, so it binds large fragments too weakly. A star marks what is adsorbed. Each fragment is alone in its cell on a clean face, where a film that grows is crowded and rough. Energies are electronic, with no zero-point energy unless they say so. The slab is Nb27Si60, with its lowest 45 atoms held, in a cell of 1.53 nm² by 22.5 Å, with a dipole correction. Its k-mesh is 2×2 shifted for structures and 3×3 shifted for energies, which are extrapolated from a Gaussian smearing of 0.2 eV. Each energy had a search for lower electronic states. rev-vdW-DF2's also tested for a magnet, and the other methods have spin only where it found one. Wavenumbers are with the slab held still, so by the reduced mass the stretch of a bond to one of its atoms is too low, by up to about half where that atom is much the lighter. Reactants and products are each at their lowest found, and apart, from runs that aren't among those timed here. Atoms count as bonded within 1.22 times the sum of their covalent radii plus 0.1 Å, and hollows of different stacking aren't told apart.", "search": "The learned potential PET-MAD began 18 scans and 40 guesses with the bonds half made, and refined the lowest, which it also tried at 24 other places. Another learned potential climbed from 32 copies of the lowest tops. DFT tried 2 of the lowest paths, and a lower one may exist. Moves between sites and conformers are taken to be faster than the step. One calculator jumped between all these structures, which is the likely cause of any warning on its trajectory's energy.", "known_errors": ["Against 15 barriers of small molecules on Ru, Rh, Ir and NiAl, derived from measurements (three are those of functionals that match molecular beams, one of them RPBE), the mean absolute error was 0.41 eV (46% of the mean size) in rev-vdW-DF2, 0.50 (55%) in r²SCAN+rVV10, 0.35 (39%) in optB88-vdW and 0.16 (18%) in RPBE. On average rev-vdW-DF2 put the 7 from the gas 0.56 eV (77%) too low, the 5 splittings on the surface 0.29 eV (31%) too low and the 3 recombinations 0.28 eV (22%) too high. In rev-vdW-DF2, 29 differences between them of over 0.2 eV (0.87 on average) were 58% off, and 86% had the right sign. So rev-vdW-DF2 missed our pass mark (0.2 eV and 25%, with differences under 50% off and 85% right in sign). RPBE met it. Trends between faces are barely tested. No measured case had a halogen, a precursor or a large ligand, or was on Mo or a silicide.", "A random 162 steps were searched again on PET-MAD alone, about three times as hard and from another seed. In rev-vdW-DF2 its top was over 0.1 eV lower (about 14% of a typical barrier) in 24, and that much higher in 11. Only 10 of the lower ones were converged saddles that lead to the products, and those were at most 0.5 eV lower.", "As a test of the program alone, VASP made r²SCAN+rVV10 single points on the same structures for 1099 steps of smaller fragments without spin. Its barriers differed from our DFT code's by a mean 0.004 eV (0.6% of their mean size), and by at most 0.03."], "outcome": "The top is a saddle that was converged on DFT's forces, with a negative curvature along its mode. DFT relaxations from its two sides gave the structures before and after it. Those could stop at 0.05 eV/Å, so either may be a shelf and no true minimum.", "top_above_the_reactants_eV": {"rev-vdW-DF2": 0.81, "r²SCAN+rVV10": 0.95, "optB88-vdW": 0.86, "RPBE": 0.9, "range": "0.14 eV, 16% of their mean size (0.14 eV without RPBE)"}, "reaction_energy_eV": {"rev-vdW-DF2": 0.06, "r²SCAN+rVV10": -0.05, "optB88-vdW": 0.1, "RPBE": 0.19, "range": "0.24 eV, of values near zero (0.15 eV without RPBE)", "signs": "differ"}, "rates": {"about": "By transition-state theory, at kT/h over the highest in free energy of the top and the two sides, with no tunnelling, diffusion or count of equivalent paths. Where two fragments meet, a constant is per site, and is to be multiplied by both coverages. The adsorbate's atoms vibrate harmonically on a rigid slab, with imaginary modes and those under 50 cm⁻¹ raised to that, which understates the entropy of what is loosely bound.", "°C": [200, 300, 400], "forward": {"rev-vdW-DF2_zero_point_change_to_the_top_eV": -0.14, "rev-vdW-DF2_prefactor_over_the_top_at_300_°C_per_s": "6.7e+12", "log10_rate_constant_per_s": {"rev-vdW-DF2": [5.7, 7.0, 7.9], "r²SCAN+rVV10": [4.2, 5.7, 6.8], "optB88-vdW": [5.1, 6.5, 7.5], "RPBE": [4.7, 6.2, 7.2], "range": [1.5, 1.3, 1.1], "range_without_RPBE": [1.5, 1.3, 1.1]}}, "backward": {"rev-vdW-DF2_zero_point_change_to_the_top_eV": -0.04, "rev-vdW-DF2_prefactor_over_the_top_at_300_°C_per_s": "1.1e+13", "log10_rate_constant_per_s": {"rev-vdW-DF2": [5.5, 6.9, 7.8], "r²SCAN+rVV10": [2.8, 4.6, 5.9], "optB88-vdW": [5.3, 6.7, 7.7], "RPBE": [5.9, 7.2, 8.1], "range": [3.1, 2.6, 2.2], "range_without_RPBE": [2.7, 2.3, 1.9]}}}, "in_rev-vdW-DF2": {"apart": {"CHCHCHC*": "C to 1 Nb and 2 Si; C to 1 Nb (×2); C to 1 Nb and 1 Si", "CCHCHC*": "C to 1 Nb and 2 Si (×2); C to 1 Nb (×2)", "H*": "H to 1 Nb and 1 Si"}, "along_the_path": {"before": {"eV_against_the_top_on_the_structures_mesh": -0.74, "parting_C6–H7_Å": 1.13, "bonded": "C to 1 Nb and 2 Si; C to 1 Nb (×2); C to 2 Nb and 1 Si; H to 1 Nb"}, "top": {"eV_against_the_top_on_the_structures_mesh": 0.0, "parting_C6–H7_Å": 1.56, "bonded": "C to 1 Nb and 2 Si; C to 1 Nb (×2); C to 2 Nb and 1 Si; H to 1 Nb"}, "after": {"eV_against_the_top_on_the_structures_mesh": -0.52, "parting_C6–H7_Å": 2.45, "bonded": "C to 1 Nb and 2 Si; C to 1 Nb (×2); C to 2 Nb and 1 Si; H to 1 Nb and 1 Si"}}, "at_the_top": {"bonds_to_the_slab_Å": {"C1–Si(s)": [1.81, 1.92], "C1–Nb(s)": [2.4], "C2–Nb(s)": [2.43], "C4–Nb(s)": [2.42], "C6–Si(s)": [1.92], "C6–Nb(s)": [2.2, 2.37], "H7–Nb(s)": [1.86]}, "own_bonds_Å": {"C1–C2": 1.41, "C2–H3": 1.09, "C2–C4": 1.43, "C4–H5": 1.1, "C4–C6": 1.43}, "bader_charge_e": -2.88, "bader_charges_e": {"C1": -1.51, "C2": -0.11, "H3": 0.06, "C4": -0.15, "H5": 0.04, "C6": -1.1, "H7": -0.12}, "work_function_eV": {"clean": 4.98, "with_it": 4.69}, "d_band_centre_of_the_bonded_atoms_when_clean_eV": 0.62, "largest_move_of_a_slab_atom_Å": 0.7, "wavenumbers_cm-1": "1120i 254 282 377 396 465 477 551 696 755 812 848 863 1048 1139 1200 1329 1375 1646 3006 3072", "structure_Å": "C1 0.00 0.00 0.79; C2 -1.14 -0.65 1.31; H3 -2.04 -0.14 1.65; C4 -1.04 -2.08 1.29; H5 -1.83 -2.71 1.72; C6 0.15 -2.64 0.71; H7 -0.41 -4.09 0.86; Nb(s) -0.87 -1.34 -1.00; Si(s) 0.14 1.42 -0.32; Si(s) 1.43 -1.24 0.47; Nb(s) 0.53 -4.25 -0.74"}}, "run_times": ["a search for a fragment's poses with the learned potential PET-MAD (94 atoms): 485 s on 16 vCPUs (AMD EPYC).", "a search for a step's saddles with the learned potential PET-MAD (94 atoms): 1,118 s on 16 vCPUs (Intel Xeon).", "rev-vdW-DF2 search for a saddle and its ends in our DFT code, with the learned potential PET-MAD choosing the steps (94 atoms): 1,889 s on 16 vCPUs (Intel Xeon).", "rev-vdW-DF2 relaxation of a slab in our DFT code (87 atoms): 33 s on 16 vCPUs (AMD EPYC).", "rev-vdW-DF2 single point on a slab in our DFT code, with a search for lower electronic states, 3 runs (87 to 94 atoms): 16 to 326 s each on 16 vCPUs (AMD EPYC, Intel Xeon).", "r²SCAN+rVV10 single point on a slab in our DFT code, with a search for lower electronic states, 2 runs (87 to 94 atoms): 126 to 194 s each on 16 vCPUs (AMD EPYC, Intel Xeon).", "optB88-vdW single point on a slab in our DFT code, with a search for lower electronic states, 2 runs (87 to 94 atoms): 36 to 133 s each on 16 vCPUs (AMD EPYC).", "RPBE single point on a slab in our DFT code, with a search for lower electronic states, 2 runs (87 to 94 atoms): 31 to 41 s each on 16 vCPUs (AMD EPYC).", "searches for saddles and their ends with a learned potential, and not DFT (94 atoms): 9 s on one shared H100.", "rev-vdW-DF2 force constants of an adsorbate by finite differences in our DFT code, 2 runs (94 atoms): 250 to 303 s each on 16 vCPUs (AMD EPYC)."]}